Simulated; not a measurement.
{"formula": "BaRh2AsP", "space_group": "Cmcm", "property": "orbital make-up of the electronic states", "method": {"name": "r²SCAN, with Löwdin's projections of the states", "program": "our DFT code", "known_error": "In our tests on 61 crystals, our DFT code and VASP agreed within 0.05 eV on a centre and 1 point on a share nine times in ten, but another choice of orbitals often changes a share by 10 to 60% of itself, and typically moves a centre by 0.1 eV, or by 0.3 for an early metal's d and 0.7 for a metal's p."}, "notes": ["Our DFT code projects the states on free atoms' orbitals, made orthogonal by Löwdin's method, and our own script averages over energy, so counts and shares are approximate.", "A shell's centre is the mean energy of the middle 80% of its filled states, over all its element's atoms, and its marks are the means around their 10% and 90% points. Its count includes its share of the bonds, so a formally empty shell has one too.", "Energies are from the Fermi level, and states are counted down to −12 eV, or −17 for Ba 5p, As 4s, As 4p and P 3p. A shell may have gaps between its marks, so its centre is a mean and needn't be a level. Weight in a distant band can pull a mark far out, and the centre too.", "Densities of states are of both spins, and are converged to about 5%, except beside narrow peaks and in dips. Those at the Fermi level are averaged over about 0.1 eV, so beside a steep edge they take in its tail.", "The rest of the states lies in shells that aren't named, such as most elements' outer s, or in no orbital, as between the atoms. Most metals' empty p shells aren't projected on, so their neighbours' counts and shares take in part of that weight.", "The empty d shell of Ba is projected on for the shares, and not for the counts.", "The d shell of Ba is wide enough to take in part of the neighbours' states, so its weight at the Fermi level can be too high.", "These states are calculated without spin–orbit coupling, which would split Ba 5p."], "structure": {"cell": {"a": 5.658, "b": 12.959, "c": 5.641}, "sites": [["Ba", "4c", 0, 0.2454, 0.25], ["Rh", "8e", 0.2498, 0, 0], ["As", "4c", 0, 0.6132, 0.25], ["P", "4c", 0, 0.9096, 0.25]], "relaxed_in": "r²SCAN", "starting_structure": "a calculated one from the Alexandria database"}, "values": {"filled_shells": {"Ba 5p": {"electrons_per_atom": 6.0, "centre_eV": -14.23, "lower_mark_eV": -14.7, "upper_mark_eV": -13.3}, "Rh 4d": {"electrons_per_atom": 8.3, "centre_eV": -3.61, "lower_mark_eV": -5.9, "upper_mark_eV": -1.7}, "As 4s": {"electrons_per_atom": 1.7, "centre_eV": -11.88, "lower_mark_eV": -13.3, "upper_mark_eV": -7.5}, "As 4p": {"electrons_per_atom": 3.9, "centre_eV": -4.06, "lower_mark_eV": -6.0, "upper_mark_eV": -1.0}, "P 3p": {"electrons_per_atom": 3.7, "centre_eV": -4.67, "lower_mark_eV": -6.4, "upper_mark_eV": -1.5}}, "states_at_the_fermi_level_per_eV_per_atom": 0.42, "mean_states_per_eV_per_atom_in_ranges_from_the_fermi_level": {"−1.5 to 0 eV": 0.33, "−0.3 to 0 eV": 0.39, "0 to 0.3 eV": 0.74, "0 to 1.5 eV": 0.68}, "shares_at_the_fermi_level_percent": {"Rh 4d": 49, "Ba 5d": 16, "As 4p": 16, "P 3p": 10, "As 4s": 1, "the rest": 8}, "states_at_the_fermi_level_per_eV_per_atom_of_its_element": {"Ba 5d": 0.34, "Rh 4d": 0.52, "As 4s": 0.026, "As 4p": 0.33, "P 3p": 0.2}}, "ground_state": {"method": "r²SCAN", "program": "our DFT code", "energy_above_hull_meV_per_atom": 1, "magnetic_order": "none"}, "notes_on_the_results": {"notes": ["Within 1.5 eV of the Fermi level the density of states, per eV and atom and averaged over about 0.1 eV, is highest (1.04) at +0.35 eV. It stays above half of that from +0.08 to +0.93 eV. Within 1.5 eV of the Fermi level it is lowest (0.24) at −1.20 eV."]}, "run_times": {"this_property": ["Our DFT code, r²SCAN single point with density of states, 2 runs (10 atoms, 7×7×7 k-mesh, 2,028-point k-mesh for the density of states): 44 to 63 s each on 16 vCPUs (Intel Xeon).", "Of these, the runs added for the analysis of the shells (methods run: r²SCAN) used 12 vCPU-minutes.", "Of these, the runs added for the analysis of the Fermi level (methods run: r²SCAN) used 17 vCPU-minutes.", "A calculation may also rest on runs that weren't added for it."]}}